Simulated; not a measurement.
{"formula": "Sr2MnPd3As4", "space_group": "P-4m2", "property": "band gap", "method": {"name": "HSE06, without phonons or spin–orbit coupling", "program": "dft", "known_error": "In our tests HSE06 closed several narrow gaps, of up to 0.3 eV, and an optical one of 0.75 eV. A zero can also be false where the real crystal has a lower symmetry."}, "notes": ["The run keeps the crystal's symmetry, so it could miss a gap that needs orbitals or charges to order.", "The remaining notes are on the crystal's structure and ground state.", "r²SCAN can give a metal moments that are too large, or that the real one lacks, and can choose the wrong order."], "values": {"band_gap_eV": 0.0}, "structure": {"cell": {"a": 4.406, "c": 10.39}, "sites": [["Sr", "2g", 0, 0.5, 0.257], ["Mn", "1a", 0, 0, 0], ["Pd", "1b", 0.5, 0.5, 0], ["Pd", "2g", 0, 0.5, 0.6188], ["As", "1c", 0.5, 0.5, 0.5], ["As", "1d", 0, 0, 0.5], ["As", "2g", 0, 0.5, 0.8651]], "relaxed_in": "r²SCAN", "starting_structure": "a calculated one from the Alexandria database"}, "ground_state": {"method": "r²SCAN", "program": "dft", "energy_above_hull_meV_per_atom": 20, "band_gap_eV": 0.0, "magnetic_order": "antiferromagnetic"}, "run_times": {"this_property": ["HSE06 single point with band energies (20 atoms, 36 k-points, bands at 5 k-points, spin-polarised): 75 s on 32 vCPUs (AMD EPYC).", "HSE06 single point (20 atoms, 36 k-points, spin-polarised): 59 s on 16 vCPUs (AMD EPYC).", "Together these used 56 vCPU-minutes."]}}